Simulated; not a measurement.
{"material": "amorphous SiO₂/largely crystalline HfO₂ with an oxide layer of 50% Ac and 50% Zr", "family": "dipole layers between amorphous silica and largely crystalline hafnia", "design": {"dopant": "Zr", "codopant": "Ac", "share": 50}, "added_cations_1e14_per_cm2": {"Ac": 3.63, "Zr": 3.63}, "method": "Learned potentials made this structure. NEP89 quenched the two films, and PET-MAD relaxed them, and then, with every mass set to 25 u, melted the middle of the stack at 5000 K, held it at 3200 K for 4.5 ps, cooled it to 1400 K in 9 ps and then to 100 K, and relaxed it. r²SCAN at 500 eV (PAW, Γ point, dipole correction) then relaxed it for up to 12 steps, towards 0.12 eV/Å. Atoms tagged 0 stayed where the potentials put them, and those tagged 2 moved as one body. The undoped stacks' and crystalline oxides' values were calculated beforehand in the DFT code, with the same PAW files. A threshold shift is the vacuum step of a blank, which is the same stack with a layer of HfO₂, less this stack's.", "check_against_measurements": "This method missed its check: for six elements, differences between mean shifts were 0.32 V off, where 0.25 was allowed and predicting no change gives 0.44. That supports a large change's direction, and not its size. The other quantities are unchecked. No measured shift was compared for Ac. No measured shift was compared for Zr.", "limits": "There is no silicon channel, gate metal or fixed charge, and the layer was put at the interface by hand. The potentials have no explicit long-range electrostatics. PET-MAD's energies favour large dipoles more than r²SCAN's do, so it probably exaggerates differences between layers. The slab's free faces can set its gap. The melt's height is fixed by an assumed volume for each oxide, which the added thickness mostly repeats.", "note": "This is one small glass. Its step scatters from glass to glass by 0.6 to 1.2 V, depending on the layer, so only the mean of many is a prediction. A state's shares are as the DFT code divides it among the atoms, and another division would give other shares.", "zero_of_the_shifts": "The blank only adds HfO₂ to HfO₂, which should shift nothing, yet its vacuum step lies 0.26 ± 0.05 V from that of the stack with no layer, for an unknown cause. So the zero of these shifts is unsure by about that much, and those from the blank were mostly more negative than the measured ones.", "threshold_shift_of_all_cells_V": {"mean": -0.488, "standard_error": 0.071, "cells": 126, "mean_from_the_stack_with_no_layer": -0.225}, "r2SCAN": {"vacuum_step_hafnia_less_silica_eV": -1.052, "slab_gap_eV": 4.074, "highest_filled_state_shares": {"O": 0.95, "Si": 0.0, "Hf": 0.04, "Ac": 0.01, "Zr": 0.0}, "lowest_empty_state_shares": {"O": 0.39, "Si": 0.02, "Hf": 0.1, "Ac": 0.03, "Zr": 0.46}, "threshold_shift_V": -0.365, "largest_force_left_eV_per_angstrom": 0.108, "dopants": {"Ac": {"effective_coordination_number": 7.25, "oxygen_bond_angstrom": 2.633, "share_of_its_oxygens_on_Si": 0.48, "share_of_its_oxygens_on_Hf": 0.48}, "Zr": {"effective_coordination_number": 5.06, "oxygen_bond_angstrom": 2.069, "share_of_its_oxygens_on_Si": 0.68, "share_of_its_oxygens_on_Hf": 0.26}}, "Si_O_Si_bridges": 40, "oxygens_on_one_Si": 16, "O_O_bonds": 0}, "structure_from_the_learned_potentials": {"cell_angstrom": [10.5, 10.5, 30.0], "elements": "O O O O O O Si O O O O O Si Si O O Si O O Si O O Si Si O O O Si O Si Si O O O O O Si O O O Si O O Si Si Si O Si Si Si Si Si O O Si Si O O O O O Si O O Si O O O O O O O Hf O Hf Hf O Hf Hf Hf O Hf O O O O O O O Hf Hf O Hf Hf O O O O Hf O O O Hf O O O O Hf O O O O O Hf O O O Hf Hf Hf O Hf O O O Hf Hf O O O O O O O O O O Hf Hf O O O Hf O O O Ac Ac Ac Zr O O O O Zr O Ac O O O O O O O Zr Zr", "tags": "1101110100001111010000111111010101100110101000101111100111111001100000012111212122221221212121112122112121121112211121111222212211221222212111221111111111111111111111", "positions_angstrom": [[0.363, 0.678, 15.311], [1.322, 3.262, 16.443], [5.738, 10.232, 6.528], [5.813, 9.822, 11.343], [0.544, 3.27, 13.127], [4.545, 1.394, 10.84], [6.43, 6.566, 7.756], [0.458, 5.69, 11.938], [1.25, 0.537, 7.641], [0.655, 1.933, 5.52], [3.642, 8.702, 6.966], [6.142, 5.999, 9.278], [6.319, 4.487, 14.619], [4.939, 6.531, 10.24], [10.052, 1.329, 9.332], [5.4, 0.968, 13.414], [0.728, 7.141, 8.157], [2.247, 1.854, 9.677], [9.621, 7.134, 5.61], [8.644, 1.46, 8.495], [10.139, 5.967, 7.914], [3.02, 0.403, 5.848], [4.619, 4.045, 11.839], [0.301, 9.814, 14.422], [7.847, 8.371, 11.837], [7.157, 1.556, 11.627], [10.288, 8.215, 11.73], [2.122, 3.282, 13.426], [0.461, 9.756, 5.415], [6.315, 8.569, 12.182], [0.999, 1.764, 8.677], [4.103, 5.397, 11.059], [2.16, 6.698, 7.504], [1.025, 7.208, 9.729], [8.428, 3.938, 11.607], [4.944, 6.432, 7.041], [1.363, 0.512, 6.024], [7.766, 2.567, 9.334], [9.288, 9.308, 13.935], [7.773, 0.113, 8.269], [3.419, 0.734, 9.882], [8.379, 9.39, 6.098], [6.267, 6.107, 14.659], [7.14, 9.61, 7.155], [4.124, 10.233, 6.905], [3.674, 7.267, 7.676], [5.865, 3.624, 10.913], [10.28, 2.947, 6.505], [0.856, 7.09, 11.307], [9.102, 8.109, 12.794], [2.422, 9.372, 12.212], [7.381, 2.972, 10.857], [2.325, 4.68, 14.429], [0.056, 8.493, 7.561], [9.87, 8.713, 6.108], [5.721, 0.851, 11.843], [1.204, 10.016, 13.072], [2.232, 7.718, 12.004], [5.231, 4.32, 13.336], [7.822, 3.895, 14.4], [10.249, 4.872, 15.2], [9.252, 5.818, 6.558], [8.962, 2.128, 7.043], [5.439, 7.321, 11.593], [1.271, 4.754, 15.736], [9.746, 4.379, 5.914], [3.961, 7.389, 9.272], [6.796, 8.162, 7.819], [7.65, 5.815, 6.963], [4.055, 0.388, 8.399], [0.745, 3.134, 7.821], [2.702, 10.03, 10.75], [5.185, 6.678, 23.055], [10.496, 4.432, 18.631], [4.496, 8.186, 17.352], [8.771, 5.595, 18.924], [5.184, 2.794, 24.528], [6.926, 7.696, 20.126], [3.434, 4.09, 24.158], [1.961, 0.611, 19.354], [1.685, 2.795, 24.53], [6.936, 9.341, 24.156], [10.435, 0.311, 22.77], [6.934, 2.84, 22.574], [8.942, 6.709, 13.58], [5.187, 8.046, 24.526], [5.184, 10.487, 24.58], [3.247, 2.019, 18.699], [3.433, 2.84, 22.573], [1.769, 5.623, 18.9], [3.435, 9.341, 24.156], [5.423, 8.784, 19.135], [6.932, 4.09, 24.158], [10.422, 3.031, 20.356], [0.138, 1.692, 18.727], [3.676, 4.789, 18.686], [3.435, 0.312, 22.766], [6.713, 5.535, 19.543], [8.683, 6.677, 23.056], [10.438, 8.091, 22.569], [3.387, 10.021, 20.133], [8.673, 4.086, 20.386], [10.435, 9.338, 24.157], [1.673, 1.762, 20.962], [3.436, 5.563, 22.769], [7.944, 4.852, 17.272], [5.221, 1.845, 20.855], [1.684, 6.676, 23.054], [8.971, 1.488, 20.778], [1.716, 4.271, 20.452], [4.939, 4.438, 21.082], [8.685, 8.046, 24.527], [8.684, 10.487, 24.585], [6.629, 3.616, 20.673], [3.688, 8.368, 15.56], [0.54, 9.638, 19.633], [10.436, 2.838, 22.576], [9.144, 0.261, 19.092], [10.249, 8.068, 20.524], [3.52, 3.246, 20.462], [8.452, 9.214, 20.249], [5.186, 1.427, 23.055], [3.436, 8.09, 22.571], [1.684, 5.236, 24.581], [5.184, 5.236, 24.582], [5.59, 4.759, 17.853], [1.685, 1.427, 23.058], [8.686, 2.796, 24.531], [0.067, 7.016, 18.759], [5.953, 9.401, 16.441], [8.681, 5.236, 24.584], [6.933, 5.563, 22.768], [1.71, 7.059, 20.812], [6.938, 8.091, 22.57], [1.684, 8.045, 24.525], [6.937, 0.315, 22.768], [1.686, 10.486, 24.583], [3.536, 8.114, 20.459], [10.434, 4.09, 24.16], [4.104, 0.836, 16.199], [5.148, 7.098, 20.987], [8.73, 6.735, 20.878], [8.687, 1.428, 23.059], [10.432, 5.563, 22.77], [5.511, 6.627, 17.088], [6.128, 8.624, 13.795], [3.972, 6.758, 13.842], [5.485, 0.828, 18.442], [7.702, 7.618, 15.911], [4.822, 10.099, 14.764], [2.842, 7.617, 18.522], [7.888, 1.14, 17.88], [3.156, 3.418, 12.177], [0.805, 8.552, 15.332], [0.828, 8.566, 17.336], [3.693, 9.334, 13.179], [9.097, 2.93, 16.508], [1.698, 5.903, 16.781], [2.6, 2.006, 14.281], [6.17, 3.084, 18.774], [9.612, 9.405, 17.433], [1.998, 10.246, 17.432], [7.887, 7.399, 18.353], [5.62, 3.919, 15.992], [2.16, 1.452, 16.127], [9.569, 4.69, 13.084]]}, "structure_after_r2SCAN": {"cell_angstrom": [10.5, 10.5, 30.0], "elements": "O O O O O O Si O O O O O Si Si O O Si O O Si O O Si Si O O O Si O Si Si O O O O O Si O O O Si O O Si Si Si O Si Si Si Si Si O O Si Si O O O O O Si O O Si O O O O O O O Hf O Hf Hf O Hf Hf Hf O Hf O O O O O O O Hf Hf O Hf Hf O O O O Hf O O O Hf O O O O Hf O O O O O Hf O O O Hf Hf Hf O Hf O O O Hf Hf O O O O O O O O O O Hf Hf O O O Hf O O O Ac Ac Ac Zr O O O O Zr O Ac O O O O O O O Zr Zr", "tags": "1101110100001111010000111111010101100110101000101111100111111001100000012111212122221221212121112122112121121112211121111222212211221222212111221111111111111111111111", "positions_angstrom": [[0.345, 0.63, 15.153], [1.336, 3.21, 16.25], [5.738, 10.232, 6.528], [6.023, 9.851, 11.252], [0.496, 3.175, 12.899], [4.543, 1.324, 10.865], [6.43, 6.566, 7.756], [0.509, 5.631, 11.829], [1.25, 0.537, 7.641], [0.655, 1.933, 5.52], [3.642, 8.702, 6.966], [6.142, 5.999, 9.278], [6.36, 4.325, 14.345], [4.934, 6.527, 10.223], [10.048, 1.337, 9.331], [5.533, 0.925, 13.38], [0.728, 7.141, 8.157], [2.255, 1.842, 9.666], [9.621, 7.134, 5.61], [8.644, 1.46, 8.495], [10.139, 5.967, 7.914], [3.02, 0.403, 5.848], [4.56, 3.96, 11.653], [0.3, 9.778, 14.253], [7.888, 8.196, 11.673], [7.159, 1.687, 11.568], [10.355, 8.188, 11.635], [2.076, 3.198, 13.216], [0.461, 9.756, 5.415], [6.393, 8.544, 12.079], [0.999, 1.764, 8.677], [4.083, 5.41, 11.038], [2.16, 6.698, 7.504], [1.087, 7.211, 9.694], [8.324, 4.096, 11.403], [4.944, 6.432, 7.041], [1.363, 0.512, 6.024], [7.741, 2.593, 9.229], [9.28, 9.325, 13.73], [7.773, 0.113, 8.269], [3.42, 0.713, 9.873], [8.379, 9.39, 6.098], [6.361, 5.942, 14.322], [7.14, 9.61, 7.155], [4.124, 10.233, 6.905], [3.674, 7.267, 7.676], [5.754, 3.601, 10.632], [10.28, 2.947, 6.505], [0.918, 7.047, 11.262], [9.145, 8.063, 12.655], [2.487, 9.322, 12.118], [7.309, 3.058, 10.714], [2.291, 4.601, 14.2], [0.056, 8.493, 7.561], [9.87, 8.713, 6.108], [5.801, 0.849, 11.804], [1.277, 9.99, 12.958], [2.285, 7.666, 11.958], [5.233, 4.092, 13.126], [7.856, 3.719, 14.144], [10.22, 4.764, 14.998], [9.252, 5.818, 6.558], [8.962, 2.128, 7.043], [5.425, 7.355, 11.529], [1.246, 4.673, 15.51], [9.746, 4.379, 5.914], [3.961, 7.389, 9.272], [6.796, 8.162, 7.819], [7.65, 5.815, 6.963], [4.055, 0.388, 8.399], [0.745, 3.134, 7.821], [2.7, 9.963, 10.64], [5.121, 6.556, 22.772], [10.443, 4.29, 18.367], [4.45, 8.033, 17.118], [8.726, 5.448, 18.658], [5.12, 2.672, 24.246], [6.867, 7.545, 19.873], [3.37, 3.968, 23.876], [1.904, 0.472, 19.096], [1.621, 2.672, 24.248], [6.872, 9.219, 23.873], [10.371, 0.189, 22.487], [6.87, 2.718, 22.291], [9.032, 6.681, 13.472], [5.123, 7.924, 24.244], [5.12, 10.364, 24.298], [3.15, 1.894, 18.399], [3.369, 2.717, 22.291], [1.734, 5.482, 18.635], [3.371, 9.218, 23.873], [5.337, 8.607, 18.909], [6.868, 3.968, 23.876], [10.366, 2.894, 20.07], [0.088, 1.544, 18.457], [3.638, 4.661, 18.422], [3.371, 0.19, 22.484], [6.655, 5.407, 19.284], [8.619, 6.554, 22.774], [10.374, 7.969, 22.287], [3.346, 9.903, 19.879], [8.619, 3.954, 20.122], [10.371, 9.216, 23.875], [1.612, 1.633, 20.69], [3.372, 5.441, 22.486], [7.862, 4.704, 17.033], [5.153, 1.722, 20.592], [1.62, 6.554, 22.771], [8.925, 1.35, 20.513], [1.664, 4.134, 20.185], [4.878, 4.308, 20.826], [8.621, 7.923, 24.244], [8.62, 10.365, 24.303], [6.568, 3.505, 20.398], [3.627, 8.366, 15.371], [0.498, 9.488, 19.368], [10.372, 2.716, 22.294], [9.107, 0.105, 18.822], [10.196, 7.916, 20.24], [3.471, 3.13, 20.16], [8.397, 9.063, 19.975], [5.122, 1.305, 22.773], [3.372, 7.967, 22.289], [1.62, 5.114, 24.299], [5.12, 5.114, 24.3], [5.613, 4.627, 17.544], [1.62, 1.304, 22.775], [8.622, 2.673, 24.248], [0.005, 6.865, 18.488], [5.916, 9.279, 16.307], [8.617, 5.114, 24.302], [6.869, 5.44, 22.486], [1.655, 6.92, 20.544], [6.874, 7.969, 22.288], [1.62, 7.922, 24.242], [6.873, 0.192, 22.485], [1.622, 10.364, 24.301], [3.49, 7.996, 20.191], [10.37, 3.968, 23.877], [4.111, 0.781, 16.013], [5.081, 6.951, 20.726], [8.677, 6.591, 20.61], [8.623, 1.306, 22.776], [10.368, 5.44, 22.488], [5.364, 6.456, 16.673], [6.228, 8.588, 13.69], [4.032, 6.646, 13.724], [5.43, 0.669, 18.24], [7.725, 7.542, 15.686], [4.864, 10.025, 14.639], [2.773, 7.493, 18.271], [7.852, 0.989, 17.631], [3.086, 3.349, 11.949], [0.765, 8.457, 15.095], [0.828, 8.423, 17.09], [3.816, 9.32, 12.99], [9.097, 2.737, 16.221], [1.659, 5.854, 16.525], [2.577, 1.947, 14.095], [6.086, 2.959, 18.52], [9.587, 9.234, 17.178], [1.967, 10.124, 17.182], [7.808, 7.25, 18.101], [5.643, 3.78, 15.71], [2.191, 1.401, 15.965], [9.561, 4.643, 12.913]]}, "run_times": ["melt and quench of 2 cells with the learned potential PET-MAD, 64 runs (166 atoms): 3,029 to 5,940 s each on 4 vCPUs (AMD EPYC, Intel Xeon).", "r²SCAN relaxation, 128 runs (166 atoms): 300 to 3,095 s each on 16 vCPUs (AMD EPYC, Intel Xeon).", "HSE06 single point, 4 runs (166 atoms): 790 to 1,558 s each on 16 vCPUs (AMD EPYC, Intel Xeon)."]}